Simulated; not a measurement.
{"formula": "K4Na3AgCl8", "space_group": "R-3m", "property": "relaxed structure and formation energy", "method": {"name": "r²SCAN+rVV10", "program": "dft"}, "notes": ["A learned potential took the relaxation's first steps, and DFT finished it. No distortion of lower symmetry was looked for, except any that an order of spins or orbitals brings, so the crystal may be unstable against one.", "The hull is built from a list of measured and predicted phases of these elements, in the same method. Most of those were relaxed by a learned potential and then loosely by DFT, which in a few left the potential's cell as it was.", "In our tests the cohesive energies of 22 transition metals missed by 0.4 eV per atom on average, and a compound carries its elements' errors in proportion.", "A label such as K1 counts that element's sites, in the structure's order.", "The formation energy is relative to bcc K, bcc Na, fcc Ag and Cl₂ molecules.", "Our list of phases has no other structure of this formula, so none was compared.", "r²SCAN+rVV10 puts Cu's and Ag's filled d levels too high, so such a compound's gap is typically 1 to 2 eV too narrow, and can close."], "caution": "Some of these results are doubtful; see the notes after them.", "structure": {"cell": {"a": 8.284, "c": 20.545}, "sites": [["K", "3a", 0, 0, 0], ["K", "9e", 0.5, 0, 0], ["Na", "9d", 0.5, 0, 0.5], ["Ag", "3b", 0, 0, 0.5], ["Cl", "6c", 0, 0, 0.2405], ["Cl", "18h", 0.1662, 0.8338, 0.5733]], "relaxed_in": "r²SCAN+rVV10", "before_relaxation": {"source": "a calculated one from the Alexandria database", "space_group": "C2/m", "cell": {"a": 14.775, "b": 8.435, "c": 8.513, "beta": 124.95}, "sites": [["K", "2a", 0, 0, 0], ["K", "2b", 0, 0.5, 0], ["K", "4e", 0.25, 0.25, 0], ["Na", "2c", 0, 0, 0.5], ["Na", "4f", 0.25, 0.25, 0.5], ["Ag", "2d", 0, 0.5, 0.5], ["Cl", "4i", 0.2415, 0, 0.723], ["Cl", "4i", 0.2554, 0, 0.2749], ["Cl", "8j", 0.0087, 0.2531, 0.2809]]}}, "values": {"formation_energy_eV_per_atom": -2.01, "energy_above_hull_meV_per_atom": 23, "cohesive_energy_eV_per_atom": 3.31, "band_gap_eV": 3.96, "density_g_per_cm3": 2.52, "volume_Å3_per_atom": 25.44, "magnetic_order": "none", "dimensions_of_bonding": 3, "is_polar": false, "nearest_neighbours_Å": {"Ag–Cl": 2.82, "Na–Cl": 2.83, "K–Cl": 3.06}, "neighbours": {"K1": "6 Cl at 3.07 Å [KCl₆ octahedron, angles 85 to 95°]", "K2": "6 Cl at 3.06 Å [KCl₆ octahedron, angles 85 to 95°]", "Na": "6 Cl at 2.83 Å [NaCl₆ octahedron, angles 86 to 94°]", "Ag": "6 Cl at 2.82 Å [AgCl₆ octahedron, angles 86 to 94°]", "Cl1": "3 Na at 2.83 Å and 3 K at 3.06 Å", "Cl2": "1 Ag at 2.82 Å, 2 Na at 2.83 Å and 3 K (2 at 3.06 and 1 at 3.07 Å)"}, "lowest_mixture_of_other_formulas": [{"formula": "KCl", "space_group": "Fm-3m", "share_of_atoms": 0.5, "formation_energy_eV_per_atom": -2.288, "structure_is_from": "the Materials Project"}, {"formula": "NaCl", "space_group": "Fm-3m", "share_of_atoms": 0.375, "formation_energy_eV_per_atom": -2.147, "structure_is_from": "the Materials Project"}, {"formula": "AgCl", "space_group": "Fm-3m", "share_of_atoms": 0.125, "formation_energy_eV_per_atom": -0.673, "structure_is_from": "the Materials Project"}], "energy_above_that_mixture_meV_per_atom": 23}, "notes_on_the_results": {"notes": ["The crystal's relaxation began in space group C2/m with 16 atoms in the primitive cell, and ended within 0.03 Å of the higher symmetry of space group R-3m.", "Through its 6 Cl, Na shares edges with 4 Na and 2 Ag. Through its 6 Cl, Ag shares edges with 6 Na. That count leaves out K.", "No moments survive from a start with parallel spins.", "Whether the band gap is direct is left open, since the calculated cell is nearly 4 copies of a smaller one, whose bands it folds together."], "on_the_method": {"known_error": "On compounds with a large volume per atom in our tests, it missed measured formation enthalpies by 0.06 eV per atom and volumes by 1.7% on average. Its competing phases and elements may have used any of our builds. Put on one zero, their energies agreed within 0.13 meV per atom in nine of ten, but about one magnetic run in fifty ended in another state."}}, "run_times": {"relaxation_and_ground_state": ["The learned potential PET-MAD, first guess at the structure, which DFT may not use (16 atoms): 15 s on 4 vCPUs (Intel Xeon).", "r²SCAN+rVV10 single point (16 atoms, 3×3×3 k-mesh, spin-polarised): 11 s on 16 vCPUs (Intel Xeon).", "r²SCAN+rVV10 relaxation, 2 runs (16 atoms): 11 s (3×3×3 k-mesh, 6 steps) and 19 s (120 k-points, 2 steps) on 16 vCPUs (Intel Xeon).", "r²SCAN+rVV10 single point with band energies, 2 runs (16 atoms, 3×3×3 k-mesh): 5 s (bands at 21 k-points) and 15 s (bands at 73 k-points) on 16 vCPUs (Intel Xeon).", "Together these used 17 vCPU-minutes."]}}